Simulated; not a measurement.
{"formula": "Ti6Pd5Pt", "space_group": "Immm", "property": "orbital make-up of the electronic states", "method": {"name": "r²SCAN, with Löwdin's projections of the states", "program": "our DFT code", "known_error": "In our tests on 61 crystals, our DFT code and VASP agreed within 0.05 eV on a centre and 1 point on a share nine times in ten, but another choice of orbitals often changes a share by 10 to 60% of itself, and typically moves a centre by 0.1 eV, or by 0.3 for an early metal's d and 0.7 for a metal's p."}, "notes": ["Our DFT code projects the states on free atoms' orbitals, made orthogonal by Löwdin's method, and our own script averages over energy, so counts and shares are approximate.", "A shell's centre is the mean energy of the middle 80% of its filled states, over all its element's atoms, and its marks are the means around their 10% and 90% points. Its count includes its share of the bonds, so a formally empty shell has one too.", "Energies are from the Fermi level, and states are counted down to −12 eV, or −17 for Ti 3d. A shell may have gaps between its marks, so its centre is a mean and needn't be a level. Weight in a distant band can pull a mark far out, and the centre too.", "Densities of states are of both spins, and are converged to about 5%, except beside narrow peaks and in dips. Those at the Fermi level are averaged over about 0.1 eV, so beside a steep edge they take in its tail.", "The rest of the states lies in shells that aren't named, such as most elements' outer s, or in no orbital, as between the atoms. Most metals' empty p shells aren't projected on, so their neighbours' counts and shares take in part of that weight.", "These states are calculated without spin–orbit coupling, which would split Pt 5d.", "The remaining notes are on the crystal's structure and ground state.", "r²SCAN can give a metal moments that are too large, or that the real one lacks, and can choose the wrong order."], "values": {"filled_shells": {"Ti 3d": {"electrons_per_atom": 2.8, "centre_eV": -1.87, "lower_mark_eV": -4.8, "upper_mark_eV": -0.2}, "Pd 4d": {"electrons_per_atom": 9.2, "centre_eV": -3.85, "lower_mark_eV": -5.1, "upper_mark_eV": -2.3}, "Pt 5d": {"electrons_per_atom": 8.9, "centre_eV": -4.17, "lower_mark_eV": -5.4, "upper_mark_eV": -2.4}}, "states_at_the_fermi_level_per_eV_per_atom": 0.79, "mean_states_per_eV_per_atom_in_ranges_from_the_fermi_level": {"−1.5 to 0 eV": 0.8, "−0.3 to 0 eV": 0.83, "0 to 0.3 eV": 0.79, "0 to 1.5 eV": 1.07}, "shares_at_the_fermi_level_percent": {"Ti 3d": 71, "Pd 4d": 13, "Pt 5d": 3, "the rest": 13}, "states_at_the_fermi_level_per_eV_per_atom_of_its_element": {"Ti 3d": 1.11, "Pd 4d": 0.25, "Pt 5d": 0.28}}, "structure": {"cell": {"a": 4.007, "b": 7.686, "c": 12.022}, "sites": [["Ti", "4g", 0, 0.2528, 0], ["Ti", "8l", 0, 0.2489, 0.3339], ["Pd", "2b", 0, 0.5, 0.5], ["Pd", "4i", 0, 0, 0.1659], ["Pd", "4j", 0.5, 0, 0.3318], ["Pt", "2c", 0.5, 0.5, 0]], "relaxed_in": "r²SCAN", "starting_structure": "a calculated one from the Alexandria database"}, "ground_state": {"method": "r²SCAN", "program": "our DFT code", "energy_above_hull_meV_per_atom": 26, "magnetic_order": "antiferromagnetic"}, "notes_on_the_results": {"notes": ["Within 1.5 eV of the Fermi level the density of states, per eV and atom and averaged over about 0.1 eV, is highest (1.41) at +1.10 eV. Within 1.5 eV of the Fermi level it is lowest (0.51) at the lower end of that range."]}, "run_times": {"this_property": ["Our DFT code, r²SCAN single point with density of states (24 atoms, 135 k-points, 864-point k-mesh for the density of states, spin-polarised): 2.3 min on 16 vCPUs (AMD EPYC)."]}}